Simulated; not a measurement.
{"formula": "K3BeZr6Cl15", "space_group": "C2/c", "property": "refractive index and optical absorption", "method": {"name": "r²SCAN+rVV10 by independent particles, moved to HSE06's gap, without excitons, local fields, phonons or spin–orbit coupling", "program": "dft", "known_error": "In our tests on 54 crystals with direct gaps over 1.2 eV, it missed the refractive index measured below the gap by 3% on average, while Abbe numbers were about a quarter too high, and absorption near the edge was often only half the measured."}, "notes": ["The onsets share the error of HSE06's gap. In our tests on 150 semiconductors to which it gave 1 to 4 eV, HSE06 missed the measured gap by 0.3 eV on average, and was up to about 1 eV too narrow in ionic ones.", "Coordinates of k are in the reciprocal axes of the conventional cell.", "The remaining notes are on the crystal's structure and ground state.", "The gap of a halide in r²SCAN+rVV10 is typically 25 to 35% too narrow, by our tests."], "caution": "Some of these results are doubtful; see the notes after them.", "values": {"refractive_index_at_long_wavelengths": 2.28, "electronic_permittivity": 5.21, "refractive_index_at_589_nm": 2.42, "refractive_index_at_589_nm_by_polarisation": {"at 41° from a": 2.41, "along b": 2.42, "at 39° from c": 2.43}, "birefringence_at_long_wavelengths": 0.024, "birefringence_at_589_nm": 0.02, "abbe_number": null, "onset_of_direct_absorption_at_1_per_μm_eV": 1.66, "onset_above_band_gap_eV": 0.06, "onset_of_direct_absorption_at_10_per_μm_eV": 2.66, "direct_absorption_at_589_nm_per_μm": 0.055, "efficiency_of_an_ideal_solar_cell_0.5_μm_thick_by_direct_absorption_percent": 19.8}, "structure": {"cell": {"a": 16.26, "b": 11.357, "c": 13.969, "beta": 92.52}, "sites": [["K", "4e", 0, 0.0573, 0.25], ["K", "8f", 0.1142, 0.2415, 0.5636], ["Be", "4c", 0.25, 0.25, 0], ["Zr", "8f", 0.1335, 0.1343, 0.9996], ["Zr", "8f", 0.1867, 0.3883, 0.0973], ["Zr", "8f", 0.197, 0.3485, 0.8631], ["Cl", "4a", 0, 0, 0], ["Cl", "8f", 0.048, 0.2729, 0.104], ["Cl", "8f", 0.0642, 0.2203, 0.8471], ["Cl", "8f", 0.12, 0.4495, 0.7083], ["Cl", "8f", 0.1225, 0.4905, 0.4565], ["Cl", "8f", 0.1744, 0.0161, 0.1501], ["Cl", "8f", 0.1899, 0.036, 0.4002], ["Cl", "8f", 0.2327, 0.2856, 0.2557]], "relaxed_in": "r²SCAN+rVV10", "starting_structure": "a measured one from the Crystallography Open Database"}, "ground_state": {"method": "r²SCAN+rVV10", "program": "dft", "energy_above_hull_meV_per_atom": 0, "magnetic_order": "none"}, "notes_on_the_results": {"notes": ["Every transition is moved up by 0.50 eV, which makes the least direct gap 1.63 eV, as in HSE06. The band gap in HSE06 is 1.60 eV, and without phonons nothing is absorbed between the two.", "The transition across r²SCAN+rVV10's least direct gap, at the zone-boundary point k = (1, 0, 0), is weak: its Kane energy 2|p|²/m is 0.06 eV, as a mean over polarisations. The first transition at that point whose mean Kane energy is 1 eV or more lies 1.09 eV higher.", "Some polarisation reaches 1 per μm at 1.63 eV, and at 1.76 eV all of them do, a spread of 0.12 eV. The first polarisation lies along b and the last at 29° from c, 90° apart.", "Up to 9 eV, the mean ε₂, smoothed by 0.1 eV, has peaks of 1.7 at 1.9 eV, 13 at 2.9 eV, 3.3 at 5.4 eV and 3.0 at 6.6 eV.", "Light of 589 nm lies above the direct gap, so the index there is the real part of a complex one, which we haven't tested and which can change fast with the wavelength. The mean index rises by 0.8835 from 656 to 486 nm, for an Abbe number of 1.6, which doesn't count, since the crystal absorbs at or near those wavelengths.", "Sunlight (AM1.5G) offers 25.4 mA/cm² above the band gap of 1.60 eV, of which a film 500 nm thick on a mirror, with no reflection at its front, absorbs 16.6. With only the radiative loss of a perfect absorber with that gap, a film's efficiency would be 19.8%."]}, "run_times": {"this_property": ["HSE06 single point with band energies (50 atoms, 4 k-points, bands at 3 k-points): 37 s on 32 vCPUs (AMD EPYC).", "r²SCAN+rVV10 single point with independent-particle optics (50 atoms, 18 k-points, 497 bands, k·p interpolation between the k-points): 90 s on 16 vCPUs (AMD EPYC).", "r²SCAN+rVV10 single point with independent-particle optics (50 atoms, 18 k-points, 1 k-point for the optics, 134 empty bands): 73 s on 16 vCPUs (AMD EPYC).", "Together these used 63 vCPU-minutes."]}}